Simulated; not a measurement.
{"formula": "MgFeGe", "space_group": "P4/nmm", "property": "orbital make-up of the electronic states", "method": {"name": "r²SCAN, with Löwdin's projections of the states", "program": "our DFT code", "known_error": "In our tests on 61 crystals, our DFT code and VASP agreed within 0.05 eV on a centre and 1 point on a share nine times in ten, but another choice of orbitals often changes a share by 10 to 60% of itself, and typically moves a centre by 0.1 eV, or by 0.3 for an early metal's d and 0.7 for a metal's p."}, "notes": ["Our DFT code projects the states on free atoms' orbitals, made orthogonal by Löwdin's method, and our own script averages over energy, so counts and shares are approximate.", "A shell's centre is the mean energy of the middle 80% of its filled states, over all its element's atoms, and its marks are the means around their 10% and 90% points. Its count includes its share of the bonds, so a formally empty shell has one too.", "Energies are from the Fermi level, and states are counted down to −12 eV, or −17 for Ge 4s and Ge 4p. A shell may have gaps between its marks, so its centre is a mean and needn't be a level. Weight in a distant band can pull a mark far out, and the centre too.", "Densities of states are of both spins, and are converged to about 5%, except beside narrow peaks and in dips. Those at the Fermi level are averaged over about 0.1 eV, so beside a steep edge they take in its tail.", "The rest of the states lies in shells that aren't named, such as most elements' outer s, or in no orbital, as between the atoms. Most metals' empty p shells aren't projected on, so their neighbours' counts and shares take in part of that weight.", "The remaining notes are on the crystal's structure and ground state.", "r²SCAN puts the magnetic metals Cr, Fe and Co too low in energy beside many of their compounds, so one that has been made can seem unstable, most of all where that element is among its competing phases.", "r²SCAN can give a metal moments that are too large, or that the real one lacks, and can choose the wrong order."], "values": {"filled_shells": {"Fe 3d": {"electrons_per_atom": 6.8, "centre_eV": -2.72, "lower_mark_eV": -4.5, "upper_mark_eV": -0.7}, "Ge 4s": {"electrons_per_atom": 1.6, "centre_eV": -9.04, "lower_mark_eV": -10.5, "upper_mark_eV": -4.0}, "Ge 4p": {"electrons_per_atom": 3.9, "centre_eV": -3.14, "lower_mark_eV": -5.5, "upper_mark_eV": -0.8}}, "states_at_the_fermi_level_per_eV_per_atom": 0.41, "mean_states_per_eV_per_atom_in_ranges_from_the_fermi_level": {"−1.5 to 0 eV": 0.59, "−0.3 to 0 eV": 0.46, "0 to 0.3 eV": 0.38, "0 to 1.5 eV": 0.54}, "shares_at_the_fermi_level_percent": {"Fe 3d": 54, "Ge 4p": 33, "Ge 4s": 2, "the rest": 10}, "states_at_the_fermi_level_per_eV_per_atom_of_its_element": {"Fe 3d": 0.67, "Ge 4s": 0.03, "Ge 4p": 0.41}}, "structure": {"origin_choice": 2, "cell": {"a": 3.816, "c": 6.598}, "sites": [["Mg", "2c", 0.25, 0.25, 0.3361], ["Fe", "2a", 0.75, 0.25, 0], ["Ge", "2c", 0.25, 0.25, 0.753]], "relaxed_in": "r²SCAN", "starting_structure": "a calculated one, made by putting other elements into a structure from the Materials Project or the Crystallography Open Database and relaxing it with the learned potential PET-OMat"}, "ground_state": {"method": "r²SCAN", "program": "our DFT code", "energy_above_hull_meV_per_atom": 43, "magnetic_order": "ferromagnetic"}, "notes_on_the_results": {"notes": ["Within 1.5 eV of the Fermi level the density of states, per eV and atom and averaged over about 0.1 eV, is highest (1.02) at +1.25 eV. Within 1.5 eV of the Fermi level it is lowest (0.20) at +0.50 eV."]}, "run_times": {"this_property": ["Our DFT code, r²SCAN single point with density of states (6 atoms, 486 k-points, 2,890-point k-mesh for the density of states, spin-polarised): 22 s on 16 vCPUs (AMD EPYC)."]}}